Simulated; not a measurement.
{"formula": "ZnSnAsP", "space_group": "I2_12_12_1", "property": "point defect", "of": {"defect": "Zn vacancy"}, "method": {"name": "DD-RSH-CAM supercell at one k-point, with the atoms held where r²SCAN left them after a search in PBEsol, and corrected for its size", "program": "VASP 6.6.1, with our DFT code for the band gap and the permittivities, and pydefect 0.10.1 for the correction", "known_error": "This sort of defect wasn't checked systematically, but donors' levels deeper than 0.1 eV were 0.4 eV from measured ones on average, and anion vacancies' 0.2 eV."}, "notes": ["Charges from +2 to −2 were calculated, in a supercell of 48 atoms whose images lie 10.8 Å apart. There, at one mean-value k-point, away from Γ, VASP relaxed 21 defect structures with PBEsol, and then, with r²SCAN, the best at each charge that the defect held. A relaxation stops, often at its first step in the second functional, once it is predicted to gain under 4 meV more in the first or 8 meV in the second, and that gain is counted. One that runs out of steps may have up to 50 meV left. The size correction (after Kumagai and Oba) uses a static permittivity of 14.1 to 14.3 by axis.", "VASP then ran DD-RSH-CAM on four of the defect's structures and on the perfect cell, with the atoms held. Those are the states that were stable in r²SCAN or might become so, and the hybrid hasn't tested any other charge. The valence-band top is the perfect cell's highest level, moved by r²SCAN's step from its k-point to the true top, and the gap of 1.2 eV is DD-RSH-CAM's by our DFT code. These values leave out spin–orbit coupling, which narrows the ground state's gap by 0.06 eV. DD-RSH-CAM's share of exact exchange falls from 100% at short range to 8% at long range, which is the inverse of the crystal's electronic permittivity, and is half way between at 0.4 Å."], "caution": "Some of these results are doubtful; see the notes after them.", "structure": {"cell": {"a": 5.737, "b": 5.766, "c": 11.557}, "sites": [["Zn", "4c", 0, 0.25, 0.1164], ["Sn", "4c", 0, 0.25, 0.6236], ["As", "4a", 0.779, 0, 0.25], ["P", "4b", 0.25, 0.0169, 0]], "relaxed_in": "r²SCAN", "starting_structure": "a calculated one, made by putting other elements into a structure from the Materials Project or the Crystallography Open Database and relaxing it with the learned potential PET-OMat"}, "values": {"host_band_gap_eV": 1.22, "stable_charges": null, "transition_levels": [{"charges": "+2/+1", "above_valence_band_eV": null, "below_conduction_band_eV": null}, {"charges": "+1/-2", "above_valence_band_eV": null, "below_conduction_band_eV": null}]}, "ground_state": {"method": "r²SCAN", "program": "our DFT code", "energy_above_hull_meV_per_atom": 5, "magnetic_order": "none"}, "notes_on_the_results": {"notes": ["A carrier that is widely spread in r²SCAN isn't shown to be localised in the hybrid. In so small a cell its exchange with itself and the size correction then make its level too deep, so that isn't settled.", "The study in r²SCAN doesn't give +2 as a stable charge. In the hybrid, our test of the orbitals doesn't show the last carriers there to be the band's own. They may still lie largely on the host's atoms, so that charge is less sure.", "As the Fermi level rises through the gap, the defect's charge seems to go from +2 to +1, then −2. (+2/+1) isn't settled, and came out 0.30 eV above the valence-band top and 0.92 eV below the conduction-band bottom. (+1/−2) isn't settled, and came out 0.49 eV above the valence-band top and 0.73 eV below the conduction-band bottom. It takes more than one electron at once (negative U), and there the charge 0 lies 0.04 eV higher and −1 lies 0.40 eV higher by a hydrogen-like estimate.", "Counting from the valence-band top, the study from r²SCAN's energies, in HSE06's gap of 1.1 eV, has (+1/0) at 0.24 eV; (0/−2) at 0.38 eV. That puts (+1/0) 0.90 eV and (0/−2) 0.76 eV below HSE06's conduction-band bottom.", "At a charge of −2, its 2 nearest P (at first 2.38 Å away) move about 0.15 Å inwards, and its 2 nearest As (at first 2.46 Å away) move about 0.25 Å inwards. At a charge of +1, with one unpaired electron and 41% of the atoms' spin on two Sn, one As atom nearby moves 2.2 Å, into the empty site, and then has 2 P at 2.43 Å and 1 As at 2.55 Å. At a charge of +2, one As atom nearby moves 2.3 Å, into the empty site, and then has 2 P at 2.41 Å and 1 As at 2.52 Å.", "At a charge of 0 or above, the vacancy's holes can bond the anions around it in many ways. So further starting structures brought those anions together, or moved one towards the empty site. The most promising new structures, if any, were also relaxed in r²SCAN, and count where it finds them clearly lower. A still lower one isn't ruled out. That near the valence-band top, and at so high a charge, (+2/+1) may not lie in the gap at all, given the error of the correction for the cell's size.", "At a charge of +1 and +2 it has in effect become As on Zn's site beside a vacancy of As. No barrier to that change was calculated, so a plain vacancy may persist, with other levels. Only the nearest neighbours are listed, so longer bonds may be left out.", "The study in r²SCAN has these doubts, which the hybrid hasn't tested. With the Fermi level at the valence-band top, Sn on Zn's site and a distant vacancy of Sn together cost 0.6 eV less, so there this vacancy may turn into such a pair.", "The remaining notes are on the crystal's structure and ground state.", "At its size, the gap in r²SCAN is typically 20 to 40% too narrow, by our tests, and can be under half the real one."]}, "run_times": {"this_property": ["Our DFT code, r²SCAN DFPT permittivity and Born charges with their ground state (8 atoms, 200 k-points, further k-points of its own for the field's response): 98 s on 16 vCPUs (AMD EPYC).", "Our DFT code, RPA@r²SCAN dielectric matrix at one q-point with its ground state (8 atoms, 4 k-points, 797 empty bands, 150 eV screening cutoff): 15 s on 16 vCPUs (AMD EPYC).", "Our DFT code, DD-RSH-CAM single point (8 atoms, 75 k-points): 64 s on 16 vCPUs (AMD EPYC).", "Our DFT code, DD-RSH-CAM's screened stand-in single point with band energies (8 atoms, 75 k-points, bands at 1 k-point): 81 s on 16 vCPUs (AMD EPYC).", "Our DFT code, r²SCAN single point (8 atoms, 48 k-points): 7 s on 4 vCPUs (AMD EPYC).", "Our DFT code, HSE06 single point with band energies (8 atoms, 75 k-points, bands at 1 k-point): 56 s on 16 vCPUs (AMD EPYC).", "Our DFT code, r²SCAN single point with band energies (8 atoms, 5×5×5 k-mesh, bands at 4 k-points): 12 s on 4 vCPUs (AMD EPYC).", "Our DFT code, r²SCAN DFPT Γ-point phonons, permittivity and Born charges with their ground state (8 atoms, 200 k-points, further k-points of its own for the field's response): 6.9 min on 16 vCPUs (AMD EPYC).", "pydefect, finite-size charge corrections, 18 runs: 2 to 3 s each on 4 vCPUs, summing to 41 s.", "Its runs, timed or not, include those on the perfect crystal, and the semilocal search for the defect's structures."]}}